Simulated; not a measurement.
{"formula": "MnWO4", "space_group": "P2/c", "property": "dielectric response", "method": {"name": "r²SCAN+U (U = 1.7 eV on Mn and 3 eV on W) finite displacements for the vibrations and the Born charges, by forces and Berry phases, and HSE06 perturbation theory for the electronic permittivity, at 0 K, in its magnetic order", "program": "dft", "known_error": "In our tests of this method on magnetic insulators in which HSE06 gave a value, most of them with a U, the electronic permittivity was typically 5% from the measured one (12 crystals, whose mean errors reached 10%), and the static one typically 7% (15, many measured at room temperature, whose mean errors reached 21%)."}, "notes": ["Perturbation theory here doesn't take r²SCAN with spin, so the electronic permittivity is HSE06's, on the same structure.", "The indices and the reflectance, at normal incidence, hold well below the gap and above the vibrations, and the polarisability is by Clausius and Mossotti's relation. A single permittivity is a mean over directions, and the single index and the reflectance follow from the mean electronic permittivity. The principal indices are listed lowest first, and the birefringence is their spread.", "Tensors have x along a and y in the plane of a and b, and a Born tensor is that of the atom at its site's listed position, with a row for each direction of the field. An element's sites are numbered in the structure's order.", "The listed frequencies are harmonic, at Γ and transverse, with each degenerate set given once. Stability away from Γ wasn't calculated.", "The values leave out spin–orbit coupling.", "The remaining notes are on the crystal's structure and ground state.", "In our tests on oxides of divalent Mn or Ni, the gap in r²SCAN with a U was mostly too narrow, by up to 1.8 eV.", "r²SCAN+U can choose the wrong magnetic order, or give one to a crystal that really has none."], "values": {"static_permittivity": 15.1, "electronic_permittivity": 4.71, "ionic_permittivity": 10.4, "refractive_index": 2.17, "principal_refractive_indices": [2.103, 2.161, 2.247], "birefringence": 0.144, "reflectance_below_the_gap": 0.136, "electronic_polarisability_Å3_per_formula_unit": 9.19, "static_permittivity_tensor": [[14.3, 0, 1.0], [0, 12.5, 0], [1.0, 0, 18.6]], "electronic_permittivity_tensor": [[4.73, 0, 0.14], [0, 4.42, 0], [0.14, 0, 4.99]], "born_charges_e": [{"site": "Mn", "mean": 2.8, "tensor": [[3.25, 0, -0.01], [0, 2.56, 0], [0.02, 0, 2.58]]}, {"site": "W", "mean": 6.17, "tensor": [[5.31, 0, 0.09], [0, 5.81, 0], [0.37, 0, 7.4]]}, {"site": "O1", "mean": -2.12, "tensor": [[-2.37, -1.18, -0.78], [-1.23, -2.19, -0.58], [-0.99, -0.52, -1.81]]}, {"site": "O2", "mean": -2.36, "tensor": [[-1.91, -0.35, 0.74], [-0.31, -2.0, -0.77], [0.79, -0.97, -3.18]]}], "infrared_active_frequencies_cm-1": [150, 172, 197, 242, 270, 285, 311, 341, 418, 443, 488, 546, 657, 755, 850], "permittivity_that_each_adds": [0.8, 1.08, 1.17, 1.27, 2.39, 0.24, 0.13, 0.62, 0.18, 0.19, 0.26, 1.15, 0.35, 0.52, 0.06], "other_optical_frequencies_cm-1": [90, 131, 164, 169, 182, 209, 265, 279, 297, 332, 362, 401, 506, 544, 662, 694, 766, 872], "highest_polar_longitudinal_frequency_cm-1": 887}, "measured": ["The measured highest Raman-active phonon that isn't an LO mode is 885 cm⁻¹, by Raman scattering (quoted by Ruiz-Fuertes et al., arXiv:1107.0160, 2011).", "The measured static permittivity is 14.9, along b, at 10 K, by infrared reflectivity, on a single crystal (Möller et al., arXiv:1406.6313, 2014). In this crystal's measurements the axes have been renamed where needed, so that a, b and c should be those of about 4.83, 5.76 and 5.00 Å. The papers and the calculated cell may name them otherwise.", "A measured frequency includes anharmonicity, which a harmonic one leaves out, and a mode that the measurement doesn't see can lie higher.", "A static permittivity can change greatly with temperature where a phonon is soft.", "Measured: electronic permittivity 5.48 (monoclinic wolframite-type, single crystal, along b, 10 K, polarized infrared reflectivity).", "Measured: electronic permittivity 6.25 (monoclinic wolframite-type, single crystal, along c, 10 K, polarized infrared reflectivity).", "Measured: highest zone-centre phonon 885 cm⁻¹ (wolframite, highest Raman-active mode (Ag); infrared modes not listed, Raman spectroscopy).", "Measured: highest zone-centre phonon 885 cm⁻¹ (wolframite, 298 K, highest Raman-active mode, Ag; infrared modes not listed, Raman spectroscopy).", "Measured: refractive index 2.22 (huebnerite, at 589 nm).", "Measured: size of the birefringence 0.13 (hübnerite, single crystal, at 589 nm).", "Measured: static permittivity 19.3 (298 K, component 11, at 5 to 500 kHz).", "Measured: static permittivity 14.5 (ceramic, at microwave frequency)."], "structure": {"cell": {"a": 4.824, "b": 5.772, "c": 5, "beta": 91.1}, "sites": [["Mn", "2e", 0, 0.1816, 0.25], ["W", "2f", 0.5, 0.6799, 0.25], ["O", "4g", 0.2483, 0.1263, 0.6048], ["O", "4g", 0.2898, 0.3969, 0.0578]], "relaxed_in": "r²SCAN+U (U = 1.7 eV on Mn and 3 eV on W)", "starting_structure": "a measured one from the Crystallography Open Database"}, "ground_state": {"method": "r²SCAN+U", "program": "dft", "energy_above_hull_meV_per_atom": 0, "magnetic_order": "antiferromagnetic"}, "notes_on_the_results": {"notes": ["Of the 10.4 that the ions add to the mean permittivity, 2.39 comes from the vibration at 270 cm⁻¹ (kinetic energy 83% O), 1.27 from that at 242 cm⁻¹ (81% O and 16% W) and 1.17 from that at 197 cm⁻¹ (73% Mn, 17% O and 10% W). The lowest vibration that adds 0.1 or more is at 150 cm⁻¹ (48% O and 44% Mn), and adds 0.80. The polar vibrations' mean frequency, weighted by what each adds and taken over inverse squares, is 244 cm⁻¹.", "The lowest optical vibration's kinetic energy is 82% W and 10% Mn, and the highest one's 96% O.", "The structure's symmetry forbids piezoelectricity.", "For comparison, the crystal was relaxed again and calculated wholly in PBEsol, with a U of 3.9 eV on Mn and 6.2 eV on W. Its volume there is 0.2% larger. That gives a mean electronic permittivity of 5.24 and a static one of 16.2, with the lowest vibration at 91 cm⁻¹. That relaxation, and any run in PBEsol with phonons or Berry phases, count in this record's times, but not in its values."]}, "run_times": {"this_property": ["r²SCAN+U finite-difference Γ-point phonons with their ground state (24 atoms, 75 k-points, spin-polarised): 19 min on 16 vCPUs (AMD EPYC).", "r²SCAN+U single point with Berry-phase polarisation, 19 runs (24 atoms, 90 k-points, spin-polarised): 63 s to 2.9 min each on 16 vCPUs (AMD EPYC), summing to 42 min.", "HSE06 single point (24 atoms, 18 k-points, spin-polarised): 29 s on 16 vCPUs (AMD EPYC).", "HSE06 DFPT permittivity and Born charges with their ground state (24 atoms, 18 k-points, spin-polarised): 13 min on 32 vCPUs (AMD EPYC).", "PBEsol+U single point, 2 runs (24 atoms, spin-polarised): 18 s (36 k-points) and 46 s (144 k-points) on 4 vCPUs (Intel Xeon 6975P-C).", "PBEsol+U relaxation (24 atoms, 36 k-points, spin-polarised, 7 steps): 66 s on 4 vCPUs (Intel Xeon Platinum 8375C).", "PBEsol+U single point with band energies, 2 runs (24 atoms, 144 k-points, spin-polarised): 17 s (bands at 20 k-points) and 19 s (bands at 94 k-points) on 16 vCPUs (AMD EPYC).", "PBEsol+U single point with band energies (24 atoms, 144 k-points, bands at 35 k-points, spin-polarised): 53 s on 4 vCPUs (Intel Xeon 6975P-C).", "PBEsol+U DFPT Γ-point phonons, permittivity and Born charges with their ground state (24 atoms, 75 k-points, 144-point k-mesh for the field's response in a reduced basis, spin-polarised): 29 min on 16 vCPUs (AMD EPYC).", "Together these used 32 vCPU-hours."]}}